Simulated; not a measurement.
{"formula": "LaAg3Au", "space_group": "I4mm", "property": "optical response and colour of a metal", "method": {"name": "r²SCAN", "program": "dft", "known_error": "In our tests on 21 metals, its reflectance near 633 nm missed the measured one by 4 percentage points in the median, but by 19 to 28 in copper, TiN and AuAl₂, and in an earlier test by 38 in VN."}, "notes": ["The spectrum is that of independent particles, without local fields or spin–orbit coupling. The free electrons' damping isn't calculated, but taken as 0.1 eV. The transitions between bands are smeared by 0.1 eV, and their lifetimes, which would smooth peaks and dips, are left out.", "A reflectance is a flat surface's at normal incidence, and the colour is that of its mirror reflection in daylight. They and ε are means over polarisations. The film is free-standing and has that mean ε, and the sunlight is AM1.5G. The sphere is far smaller than the wavelength, and a value for a range is a mean over photon energy.", "r²SCAN puts the filled d bands of Ag and Au too high, so any transitions from them begin too low, in a true metal by some tenths of an eV. r²SCAN misplaces the f levels of La, so the transitions from or to them are unreliable.", "The lowest plasmon is taken as the first energy at which ε₁ rises through zero with an ε₂ under 2, or under 5 if that zero is sharp. The strongest peak of energy loss can lie far higher. Over 8 eV ε₁ often grazes zero, so the plasmon can be many eV wide, and another zero could have counted. Its energy hasn't been tested against measurement."], "structure": {"cell": {"a": 4.11, "c": 13.173}, "sites": [["La", "2a", 0, 0, 0], ["Ag", "2a", 0, 0, 0.3837], ["Ag", "4b", 0, 0.5, 0.241], ["Au", "2a", 0, 0, 0.5928]], "relaxed_in": "r²SCAN", "starting_structure": "a calculated one from the Alexandria database"}, "values": {"unscreened_plasma_energy_of_free_electrons_eV": 4.37, "least_unscreened_plasma_energy_over_polarisations_eV": 4.12, "polarisation_of_plasmon_and_onset": "along c", "lowest_plasmon_eV": 8.04, "interband_onset_eV": null, "reflectance_percent": {"450 nm": 47, "550 nm": 60, "633 nm": 65, "650 nm": 65}, "permittivity_at_633_nm": {"ε1": -9.0, "ε2": 12}, "interband_ε2": {"0.5 eV": 96, "0.75 eV": 67, "1 eV": 38, "1.25 eV": 20, "1.5 eV": 12, "2 eV": 11, "3 eV": 6.0, "5 eV": 7.4}, "plasmonic_quality_−ε1/ε2_at_633_nm": 0.76, "colour_CIELAB": {"L*": 81, "a*": 1, "b*": 11, "C*": 12}, "sunlight_absorbed_by_an_opaque_piece_percent": 33, "daylight_through_a_10_nm_film_percent": 40, "width_of_hyperbolic_range_eV": 0.0, "absorption_of_a_small_sphere_in_water_um2_per_um3": {"400 to 700 nm": 32, "700 to 1350 nm": 5.2}, "mean_interband_ε2_from_800_to_2500_nm": 43}, "ground_state": {"method": "r²SCAN", "program": "dft", "energy_above_hull_meV_per_atom": 56, "magnetic_order": "none"}, "notes_on_the_results": {"notes": ["The free electrons' plasma energy is 4.37 eV (4.1 across c and 4.8 along c). The plasmon is given for light polarised along c, where the crystal conducts best. That polarisation's ε₁ first rises through zero at 3.24 eV, but with an ε₂ of 4.1 that is too damped to count as a plasmon. With such a loss a zero counts only if its width is under a fifth of its energy, and this one's width is 1.36 eV. The lowest zero that is sharp, or has little loss, is the plasmon at 8.04 eV.", "Up to 8 eV, the mean ε₂ of the transitions between bands has a local peak of 7.2 at 4.9 eV. For light polarised along c, the ε₂ of the transitions between bands is already over 1 at 0.3 eV, the lowest energy that is looked at, so no onset is given. A clear window, in which it stays under 1 just above the plasmon, is looked for only where the plasmon lies under 5 eV.", "At 633 nm, depending on the polarisation, it reflects 64% across c and 68% along c, a contrast of 4 points.", "Between 0.5 and 5 eV, a small sphere of it in water absorbs with its most prominent peak at 3.15 eV, where its cross-section for each volume is 51 μm² per μm³ and ε is −0.48 + 4.3i for the polarisation that absorbs most. By 5 eV that cross-section has risen further, to 67. The sphere's plasmon needs ε₁ near −3.5 and a small ε₂.", "From 4.04 eV to 4.92 eV, ε₁ is negative for one polarisation and positive for another, and that is the widest of several such stretches. But to count as hyperbolic it has to be larger in size than ε₂ in both, and no such range is 0.05 eV wide. Within that stretch it comes nearest at 4.72 eV, where ε is −1.2 + 5.6i across c and 2.4 + 10i along c.", "The remaining notes are on the crystal's structure and ground state.", "Another structure of this formula, one from Alexandria in space group P2_1/m, lies 39 meV per atom below the crystal."]}, "run_times": {"this_property": ["r²SCAN single point with independent-particle optics (5 atoms, 512 k-points, 89 bands, k·p interpolation between the k-points): 90 s on 4 vCPUs (Intel Xeon)."]}}